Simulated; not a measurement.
{"formula": "Mo2O4(P2O7)", "space_group": "Pnma", "property": "doping limits", "method": {"name": "r²SCAN supercells of the charged native defects, at one k-point, corrected for their size, and set against HSE06's band edges", "program": "VASP 6.6.1, with our DFT code for the band edges and the permittivity, and pydefect 0.10.1 for the correction", "known_error": "Where two crystals' limits differed by 0.75 eV or more, the one with the lower value had reached the higher measured carrier density in 26 of 26 p-type pairs, mostly against three oxides, and 36 of 47 n-type ones, and in wide gaps the limits can be too hopeful by 0.7 eV or more."}, "notes": ["The limits are from vacancies of Mo, P and O; the vacancy of a whole P₂O₇ ion; interstitial Mo, P and O; the antisites O on P, O on Mo, P on O, Mo on O, Mo on P and P on Mo. Of the sites of O, only three were calculated. Net charges are in brackets, with any spin. With its electrons paired, each is taken at its usual charges, or, if it has none, at growing charges of both signs, up to one that is too great for it, and beyond 4 only as far as its ions' full charges lead. Unpaired electrons are tried where one of those states has a level for them. A listed state needn't be the defect's stable one anywhere in the gap, and at a high charge may include carriers that the host traps beside it. No molecular ion was calculated as an interstitial. The supercell has 120 atoms, and its images lie 12.4 Å apart. There, at one mean-value k-point, away from Γ, VASP relaxed 161 defect structures with PBEsol, and then, with r²SCAN, each defect's best at each charge that it held. A relaxation stops, often at its first step in the second functional, once it is predicted to gain under 4 meV more in the first or 8 meV in the second, and that gain is counted. One that runs out of steps may have up to 50 meV left. The size correction (after Kumagai and Oba) uses a static permittivity of 5.9 to 10.5 by axis.", "A limit is the Fermi level at which the first of these native defects costs nothing, and says nothing of whether a dopant dissolves or is shallow.", "Aligned by the mean electrostatic potential, HSE06's valence-band top lies 0.76 eV below r²SCAN's, and its conduction-band bottom 0.35 eV above r²SCAN's, whose gap is 3.10 eV with the supercell's settings. HSE06 can make a gap this wide too narrow, and both limits too hopeful. In our tests the limits were up to 0.7 eV too hopeful in main-group oxides and nitrides, and the gaps fell shortest in salts, while those of titanates and a tantalate were about right. The chemical potentials are bounded by the crystal's competing phases, calculated in our DFT code with r²SCAN at 0 K, and by O₂ at 1000 K and 1 bar, with free energies from CODATA and the NIST-JANAF tables. Any lower form of its own formula is ignored.", "The remaining notes are on the crystal's structure and ground state.", "A real form can lie above another if it is made at high pressure or temperature. DFT can also misrank two forms, as r²SCAN puts rutile above anatase, and hcp Co above bcc.", "In a wide-gap oxide of Ti, V, Nb, Ta, Mo or W, the gap in r²SCAN is typically 0 to 15% below the measured edge of absorption, by our tests."], "structure": {"cell": {"a": 12.681, "b": 6.315, "c": 10.621}, "sites": [["Mo", "4c", -0.0005, 0.25, 0.2231], ["Mo", "4c", 0.2498, 0.25, 0.4778], ["P", "4c", 0.0306, 0.25, 0.6883], ["P", "4c", 0.3436, 0.25, 0.9861], ["O", "4c", 0.046, 0.25, 0.0758], ["O", "4c", 0.107, 0.25, 0.5806], ["O", "4c", 0.112, 0.25, 0.3145], ["O", "4c", 0.3299, 0.25, 0.6019], ["O", "4c", 0.3363, 0.25, 0.3516], ["O", "4c", 0.4101, 0.25, 0.1006], ["O", "4c", 0.414, 0.25, 0.8633], ["O", "8d", 0.037, 0.0547, 0.7719], ["O", "8d", 0.2265, 0.5558, 0.4703]], "relaxed_in": "r²SCAN", "starting_structure": "a measured one from the Crystallography Open Database"}, "values": {"host_band_gap_eV": 4.22, "p_type_limit_above_valence_band_eV": 1.79, "n_type_limit_below_conduction_band_eV": null, "growth_for_these_limits": "the best for each doping"}, "ground_state": {"method": "r²SCAN", "program": "our DFT code", "energy_above_hull_meV_per_atom": 17, "magnetic_order": "none"}, "notes_on_the_results": {"notes": ["p-type limit: 1.79 eV, counted from the valence-band top into the gap. With the Fermi level there, the O vacancy (2+) costs nothing. This is in the growth that favours p-type doping most, with chemical potentials, counted from the elements at 0 K, of −5.09 eV for Mo, −5.17 eV for P and −1.10 eV for O, in equilibrium with solid Mo₃O₆(P₂O₇) (structure by analogy) and solid Mo₂O₂(PO₄)(P₂O₇) from the Materials Project. The limit depends on how stable solid Mo₃O₆(P₂O₇) really is, for which only a predicted structure was used.", "In that growth, with the Fermi level at the valence-band top, the formation energies, in the order in which the donors would pin it, are −3.59 eV for the O vacancy (2+), −1.66 eV for the O vacancy (+, spin 1/2), −6.62 eV for interstitial Mo (5+, spin 1/2), −7.21 eV for interstitial Mo (6+), −5.56 eV for interstitial P (5+), −4.26 eV for interstitial P (4+, spin 1/2), −6.26 eV for Mo on O (6+), −5.18 eV for Mo on O (5+, spin 1/2), −0.98 eV for Mo on P (+), −5.91 eV for P on O (7+), −4.21 eV for P on O (5+), −5.02 eV for P on O (6+, spin 1/2), −2.64 eV for P on O (4+, spin 1/2), −1.57 eV for Mo on O (4+), −1.15 eV for P on O (3+, spin 1), −0.05 eV for Mo on O (3+, spin 1/2), 0.49 eV for P on O (2+, spin 1/2), 3.08 eV for Mo on O (2+), 5.00 eV for O on P (3+), 6.96 eV for O on Mo (3+, spin 1/2), 5.32 eV for O on P (2+, spin 1/2), 3.42 eV for P on O (+, spin 1), 7.49 eV for O on Mo (2+), 4.96 eV for Mo on O (+, spin 1/2), 6.67 eV for O on P (+) and 7.54 eV for O on Mo (+, spin 1/2). For the P₂O₇ vacancy (4+), O on Mo (4+) and Mo on O (8+) there is only a rough estimate from PBEsol, by which each would pin the Fermi level later. Around the O vacancy (2+), one O atom nearby moves 1.4 Å, to lie between two empty sites, and then has 1 Mo at 1.65 Å.", "n-type limit: not settled, since a calculation gave no energy for interstitial O (2−) and the whole cell rearranged around O on P (5−), which might pin first. The structures that did settle put it at −0.43 eV or more, counted from the conduction-band bottom into the gap. Only with the Fermi level at that value would the P vacancy (5−) cost nothing. This is in the same growth. The limit depends on how stable solid Mo₃O₆(P₂O₇) really is, for which only a predicted structure was used.", "In that growth, with the Fermi level at the conduction-band bottom, the formation energies, in the order in which the acceptors would pin it, are 2.16 eV for the P vacancy (5−), 3.99 eV for the Mo vacancy (6−), 2.85 eV for the P vacancy (4−, spin 1/2), 3.88 eV for the Mo vacancy (5−, spin 1/2), 5.25 eV for O on Mo (6−, spin 1), 5.03 eV for O on Mo (5−, spin 3/2), 5.20 eV for O on Mo (4−, spin 1), 4.68 eV for O on P (3−), 5.19 eV for O on Mo (3−, spin 1/2), 1.83 eV for P on Mo (−), 5.39 eV for O on P (2−, spin 1/2), 5.66 eV for O on Mo (2−), 6.23 eV for O on P (−), 7.59 eV for O on Mo (−, spin 1/2) and 8.14 eV for P on O (−). Where a defect costs more at a greater charge, by these energies it never takes that charge with the Fermi level in the gap. For a lower form of O on P (3−) and a lower form of P on Mo (−) there is only a rough estimate from PBEsol, by which each would pin the Fermi level later. Around the P vacancy (5−), its 4 nearest O (at first 1.50 to 1.58 Å away) move by 0.1 to 0.4 Å outwards.", "P on O (8+) and Mo on O (7+) are left out, since each doesn't hold that charge here, and takes electrons from the valence band or from distant atoms. O on P (7−), P on O (3−), P on O (2−), Mo on O (2−) and Mo on O (−) are left out, since each doesn't hold that charge here, and gives electrons to the conduction band or to distant atoms. Whether a defect holds a charge was tested only in PBEsol or r²SCAN, so a state that is left out might be held with the Fermi level between r²SCAN's band edge and HSE06's. One of the runs for each of O on P (+), O on P (3−) and O on Mo (4−, spin 1) gave no usable energy, so a cheaper form may have been missed.", "The remaining notes are on the crystal's structure and ground state.", "The crystal lies 17 meV per atom above another structure of this formula, one built by analogy with a form of W₂P₂O₁₁, in space group Pnma too but with its atoms arranged differently."]}, "run_times": {"this_property": ["Our DFT code, r²SCAN single point (60 atoms, 12 k-points): 30 s on 4 vCPUs (AMD EPYC).", "Our DFT code, HSE06 single point with band energies (60 atoms, 12 k-points, bands at 2 k-points): 5.6 min on 32 vCPUs (AMD EPYC).", "Our DFT code, r²SCAN single point with band energies (60 atoms, 45 k-points, bands at 4 k-points): 19 s on 16 vCPUs (AMD EPYC).", "Our DFT code, r²SCAN DFPT Γ-point phonons, permittivity and Born charges with their ground state (60 atoms, 12 k-points, further k-points of its own for the field's response): 3.7 min on 16 vCPUs (AMD EPYC).", "pydefect, finite-size charge corrections, 206 runs: 2 to 4 s each on 4 vCPUs (AMD EPYC), summing to 9.2 min.", "Its runs, timed or not, include those on the perfect crystal, and any on an element, but not those behind its hull of competing phases."]}}